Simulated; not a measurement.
{"step": "AlFI2* → AlI2* + F*", "face": "Al₃Ta(110)", "about": "Part of a network of reactions for the thermal atomic layer deposition of Al3Ta on itself. The slab was cut from the crystal at rev-vdW-DF2's lattice (a = 3.846, c = 8.550 Å), and is 8.1 Å thick, with its lowest 57% of atoms held and Al outermost. In rev-vdW-DF2 it had the lowest surface energy of 23 endings of 9 low-index faces that aren't polar, each in its smallest cell, at chemical potentials midway between those of the film's equilibria with its two neighbouring solids. In rev-vdW-DF2's tests of this slab with Cl, CO and an adatom, a finer k-mesh than the energies' moved an energy of adsorption by up to 0.01 eV (0.7%), a wider cell (where the site was the same) by 0.01 eV (0.6%), and more held layers by 0.04 eV (2.3%), where the percentages are of those energies' mean size.", "method": "Plane-wave PAW DFT in our DFT code. rev-vdW-DF2 made the structures and vibrations, from starts that learned potentials proposed, and r²SCAN+rVV10, optB88-vdW and RPBE are single points on those structures. optB88-vdW is close kin to rev-vdW-DF2, so their agreement shows little, and RPBE has no dispersion, so it binds large fragments too weakly. A star marks what is adsorbed. Each fragment is alone in its cell on a clean face, where a film that grows is crowded and rough. Energies are electronic, with no zero-point energy unless they say so. The slab is Al66Ta18, with its lowest 48 atoms held, in a cell of 1.40 nm² by 25 Å, with a dipole correction. Its k-mesh is 2×2 shifted for structures and 3×3 for energies, which are extrapolated from a Gaussian smearing of 0.2 eV. Each energy had a search for lower electronic states. rev-vdW-DF2's also tested for a magnet, and the other methods have spin only where it found one. Wavenumbers are with the slab held still, so by the reduced mass the stretch of a bond to one of its atoms is too low, by up to about half where that atom is much the lighter. Reactants and products are each at their lowest found, and apart, from runs that aren't among those timed here. Free molecules and solids were relaxed in rev-vdW-DF2 too, in cells and meshes of their own, and each method has one cutoff for them and the slab. Atoms count as bonded within 1.22 times the sum of their covalent radii plus 0.1 Å, and hollows of different stacking aren't told apart.", "search": "The learned potential PET-MAD began 18 scans and 40 guesses with the bonds half made, and refined the lowest, which it also tried at 24 other places. Another learned potential climbed from 32 copies of the lowest tops. DFT tried 4 of the lowest paths, and a lower one may exist. Moves between sites and conformers are taken to be faster than the step. One calculator jumped between all these structures, which is the likely cause of any warning on its trajectory's energy.", "known_errors": ["Against 15 barriers of small molecules on Ru, Rh, Ir and NiAl, derived from measurements (three are those of functionals that match molecular beams, one of them RPBE), the mean absolute error was 0.41 eV (46% of the mean size) in rev-vdW-DF2, 0.50 (55%) in r²SCAN+rVV10, 0.35 (39%) in optB88-vdW and 0.16 (18%) in RPBE. On average rev-vdW-DF2 put the 7 from the gas 0.56 eV (77%) too low, the 5 splittings on the surface 0.29 eV (31%) too low and the 3 recombinations 0.28 eV (22%) too high. In rev-vdW-DF2, 29 differences between them of over 0.2 eV (0.87 on average) were 58% off, and 86% had the right sign. So rev-vdW-DF2 missed our pass mark (0.2 eV and 25%, with differences under 50% off and 85% right in sign). RPBE met it. Trends between faces are barely tested. No measured case had a halogen, a precursor or a large ligand, or was on Mo or a silicide.", "In all 26 whole reactions that were checked against tabulated enthalpies (of metal halides, carbonyls and RuO₄), all four methods put the way from the gaseous precursor to the film too far uphill, by a mean 1.6 to 1.9 eV a molecule (47% to 57% of the mean size). Their spread doesn't show this error, and how it's shared among the steps is unknown.", "A random 162 steps were searched again on PET-MAD alone, about three times as hard and from another seed. In rev-vdW-DF2 its top was over 0.1 eV lower (about 14% of a typical barrier) in 24, and that much higher in 11. Only 10 of the lower ones were converged saddles that lead to the products, and those were at most 0.5 eV lower.", "As a test of the program alone, VASP made r²SCAN+rVV10 single points on the same structures for 1099 steps of smaller fragments without spin. Its barriers differed from our DFT code's by a mean 0.004 eV (0.6% of their mean size), and by at most 0.03."], "outcome": "The top is a saddle that was converged on DFT's forces, with a negative curvature along its mode. DFT relaxations from its two sides gave the structures before and after it. Those could stop at 0.05 eV/Å, so either may be a shelf and no true minimum.", "top_above_the_reactants_eV": {"rev-vdW-DF2": 0.66, "r²SCAN+rVV10": 0.78, "optB88-vdW": 0.66, "RPBE": 0.66, "range": "0.12 eV, 17% of their mean size (0.12 eV without RPBE)"}, "top_above_the_free_molecule_eV": {"rev-vdW-DF2": -1.99, "r²SCAN+rVV10": -2.06, "optB88-vdW": -1.97, "RPBE": -1.07, "range": "0.99 eV, 56% of their mean size (0.09 eV without RPBE)", "signs": "agree"}, "reaction_energy_eV": {"rev-vdW-DF2": 0.65, "r²SCAN+rVV10": 0.76, "optB88-vdW": 0.67, "RPBE": 0.58, "range": "0.18 eV, 27% of their mean size (0.11 eV without RPBE)", "signs": "agree"}, "rates": {"about": "By transition-state theory, at kT/h over the highest in free energy of the top and the two sides, with no tunnelling, diffusion or count of equivalent paths. Where two fragments meet, a constant is per site, and is to be multiplied by both coverages. The adsorbate's atoms vibrate harmonically on a rigid slab, with imaginary modes and those under 50 cm⁻¹ raised to that, which understates the entropy of what is loosely bound.", "°C": [200, 300, 400], "forward": {"rev-vdW-DF2_zero_point_change_to_the_top_eV": -0.02, "rev-vdW-DF2_prefactor_over_the_top_at_300_°C_per_s": "8.5e+12", "log10_rate_constant_per_s": {"rev-vdW-DF2": [6.1, 7.3, 8.2], "r²SCAN+rVV10": [4.8, 6.3, 7.3], "optB88-vdW": [6.1, 7.3, 8.2], "RPBE": [6.1, 7.3, 8.2], "range": [1.3, 1.0, 0.9], "range_without_RPBE": [1.3, 1.0, 0.9]}}, "backward": {"rev-vdW-DF2_zero_point_change_to_the_top_eV": -0.01, "rev-vdW-DF2_prefactor_over_the_top_at_300_°C_per_s": "3.5e+12", "log10_rate_constant_per_s": {"rev-vdW-DF2": [12.5, 12.5, 12.5], "r²SCAN+rVV10": [12.4, 12.4, 12.5], "optB88-vdW": [12.7, 12.7, 12.7], "RPBE": [11.8, 11.9, 12.0], "range": [0.9, 0.8, 0.7], "range_without_RPBE": [0.3, 0.3, 0.2]}}, "from_the_gas": {"about": "Of an ideal gas that is trapped at every collision, and then either leaves or takes this step, on 15 sites a nm².", "collisions_per_site_and_s_at_10_Pa": [4700.0, 4200.0, 3900.0], "log10_chance_per_collision": {"rev-vdW-DF2": [0.0, 0.0, 0.0], "r²SCAN+rVV10": [0.0, 0.0, 0.0], "optB88-vdW": [0.0, 0.0, 0.0], "RPBE": [0.0, 0.0, 0.0], "range": [0.0, 0.0, 0.0], "range_without_RPBE": [0.0, 0.0, 0.0]}}}, "in_rev-vdW-DF2": {"apart": {"AlFI2*": "Al to 4 Al and 1 Ta; F to 1 Al; I to 1 Al (×2)", "AlI2*": "Al to 4 Al and 1 Ta; I to 1 Al (×2)", "F*": "F to 2 Al"}, "along_the_path": {"before": {"eV_against_the_top_on_the_structures_mesh": -0.65, "parting_Al1–F2_Å": 1.85, "bonded": "Al to 4 Al and 1 Ta; F to 1 Al; I to 1 Al (×2)"}, "top": {"eV_against_the_top_on_the_structures_mesh": 0.0, "parting_Al1–F2_Å": 2.57, "bonded": "Al to 4 Al and 1 Ta; F to 2 Al; I to 1 Al"}, "after": {"eV_against_the_top_on_the_structures_mesh": -0.03, "parting_Al1–F2_Å": 2.83, "bonded": "Al to 3 Al and 1 Ta; F to 2 Al; I to 1 Al"}}, "at_the_top": {"bonds_to_the_slab_Å": {"Al1–Ta(s)": [2.65], "Al1–Al(s)": [2.82, 2.88, 2.99, 3.12], "F2–Al(s)": [1.84, 2.21], "I4–Al(s)": [2.93]}, "own_bonds_Å": {"Al1–I3": 2.58, "Al1–I4": 2.67}, "bader_charge_e": -1.26, "bader_charges_e": {"Al1": 1.11, "F2": -0.98, "I3": -0.68, "I4": -0.71}, "work_function_eV": {"clean": 4.01, "with_it": 4.41}, "d_band_centre_of_the_bonded_atoms_when_clean_eV": 0.47, "largest_move_of_a_slab_atom_Å": 0.13, "wavenumbers_cm-1": "98i 14 27 31 60 68 98 136 177 280 336 396", "structure_Å": "Al1 0.00 0.00 1.41; F2 0.51 2.51 1.49; I3 -1.91 0.54 3.05; I4 1.76 -1.33 2.90; Ta(s) 0.24 0.07 -1.23; Al(s) 1.65 -2.11 0.07; Al(s) -1.13 2.27 0.03; Al(s) -1.15 -2.14 -0.04; Al(s) 1.67 2.28 0.09"}}, "notes": ["No barrier was sought between the gas and its adsorbed state."], "run_times": ["a search for a fragment's poses with the learned potential PET-MAD (88 atoms): 352 s on 16 vCPUs (AMD EPYC).", "a search for a step's saddles with the learned potential PET-MAD (88 atoms): 495 s on 16 vCPUs (AMD EPYC).", "rev-vdW-DF2 search for a saddle and its ends in our DFT code, with the learned potential PET-MAD choosing the steps, 2 runs (88 atoms): 783 to 1,008 s each on 16 vCPUs (Intel Xeon).", "rev-vdW-DF2 relaxation of a slab in our DFT code (84 atoms): 35 s on 16 vCPUs (AMD EPYC).", "rev-vdW-DF2 single point on a slab in our DFT code, with a search for lower electronic states, 3 runs (84 to 88 atoms): 18 to 698 s each on 16 vCPUs (AMD EPYC, Intel Xeon).", "r²SCAN+rVV10 single point on a slab in our DFT code, with a search for lower electronic states, 2 runs (84 to 88 atoms): 126 to 219 s each on 16 vCPUs (AMD EPYC, Intel Xeon).", "optB88-vdW single point on a slab in our DFT code, with a search for lower electronic states, 2 runs (84 to 88 atoms): 29 to 87 s each on 16 vCPUs (AMD EPYC, Intel Xeon).", "RPBE single point on a slab in our DFT code, with a search for lower electronic states, 2 runs (84 to 88 atoms): 28 to 35 s each on 16 vCPUs (AMD EPYC).", "searches for saddles and their ends with a learned potential, and not DFT (88 atoms): 18 s on one shared H100.", "rev-vdW-DF2 force constants of an adsorbate by finite differences in our DFT code (88 atoms): 326 s on 16 vCPUs (AMD EPYC)."]}